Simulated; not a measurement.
{"material": "amorphous Hf₈₁Al₁₂Si₇ oxynitride with 9% N", "family": "amorphous high-κ oxides", "design": {"base": "Hf", "second": "Al", "second_percent": 12, "third": "Si", "third_percent": 7, "fourth": null, "fourth_percent": 0, "nitrogen": 9}, "nominal_atomic_percent": {"Al": 4.2, "Hf": 28.36, "N": 5.85, "O": 59.14, "Si": 2.45}, "method": "One cell of this glass, which learned potentials quenched from the melt and DFT then relaxed. One cell's values scatter about the glass's. Springs kept the hot anions from pairing. So fast a quench leaves more disorder than a real glass has, and the composition may really crystallise or unmix. VASP then calculated the cells in r²SCAN+rVV10 at one k-point, without spin. A cell counts as relaxed if no force is over 0.15 eV/Å. A learned potential proposes how the ions follow a strain or a field, and directions in which it slides are pinned. That can leave one cell's modulus a fifth too high. The moduli are Voigt's averages, an upper bound. Neighbours are counted within 1.32 times the cation's usual distance to its three nearest anions, and their means are over the cations. The mean bond length averages each kind of bond's median. The formation energy is from the elements' crystals and molecules, whose runs had their own cutoff and k-meshes, with no correction. The electrons' responses are plain r²SCAN's. The spectrum is of independent electrons on a finer mesh, with the empty bands raised by HSE06's shift. Tauc's line is fitted where α is 30,000 to 200,000 per cm, and no gap is given where it ends well below the cells' lowest transitions. The index is at 633 nm, from ε∞ in a finite field, with that spectrum's dispersion.", "check_against_measurements": {"summary": "Against measurements on dense films and bulk glasses of oxides and oxynitrides, this method's mean error, and its root-mean-square error in a change, were: density 1% low and 5% (45 cases); Young's modulus 18% low and 21% (29 cases); index 1% high and 3% (34 cases); dielectric constant κ 3% low and 37% (76 cases); Tauc gap 13% low and 23% (31 cases, and 1 with no value). Over amorphous materials of all sorts, they were 1% high and 2% for 50 bond lengths, and 1% high and 13% for 53 coordination numbers. No formation energy or thermal conductivity was compared.", "properties": {"density": {"bar": "met", "least_change_taken_as_resolved": "12%"}, "Young's modulus": {"bar": "missed, with an error in a change of 21% (23% among films), against a bar of 11% and 64% for predicting no change", "least_change_taken_as_resolved": "26%"}, "refractive index": {"bar": "missed, with an error in a change of 4.1% among films, against a bar of 3.5% and 19% for predicting no change", "least_change_taken_as_resolved": "7%"}, "dielectric constant κ": {"bar": "missed, with an error in a change of 37% (45% among films), against a bar of 15% and 90% for predicting no change", "least_change_taken_as_resolved": "57%"}, "Tauc gap": {"bar": "missed, with an error in a change of 23%, against a bar of 9% and 39% for predicting no change", "least_change_taken_as_resolved": "26%"}, "mean bond length": {"bar": "missed, with an error in a change of 2.7% among films, against a bar of 2% and 22% for predicting no change", "least_change_taken_as_resolved": "4%"}, "mean coordination number": {"bar": "missed, with an error in a change of 13% (15% among films), against a bar of 10% and 69% for predicting no change", "least_change_taken_as_resolved": "17%"}}}, "atoms_in_the_cell": {"Al": 4, "Hf": 29, "N": 6, "O": 59, "Si": 2}, "density_g_per_cm3": 8.76, "youngs_modulus_gpa": 150.816, "mean_coordination": 6.057, "mean_bond_length_angstrom": 2.068, "formation_energy_ev_per_atom": -3.423, "static_dielectric_constant": 17.609, "refractive_index": 2.105, "tauc_gap_ev": 4.396, "bulk_modulus_gpa": 129.505, "shear_modulus_gpa": 57.744, "electronic_dielectric_constant": 4.283, "hse06_gap_between_levels_at_gamma_ev": 4.593, "failures": [], "structure_from_the_learned_potential": {"cubic_cell_side_angstrom": 10.657, "positions_angstrom": {"Al": [[6.229, 7.757, 10.145], [3.026, 1.192, 8.011], [10.354, 7.846, 2.321], [2.985, 8.566, 9.837]], "Hf": [[10.007, 0.047, 3.055], [3.93, 6.59, 0.997], [3.89, 0.952, 0.703], [0.38, 2.359, 7.773], [1.581, 7.819, 5.372], [8.71, 2.25, 5.324], [2.39, 9.085, 2.385], [9.606, 5.034, 6.557], [6.059, 4.159, 1.262], [8.73, 5.657, 0.875], [7.574, 7.451, 7.589], [3.336, 3.467, 3.07], [4.057, 6.994, 7.542], [0.136, 3.816, 3.678], [8.048, 5.947, 4.036], [7.682, 9.284, 4.675], [8.401, 2.232, 0.603], [0.824, 3.619, 0.541], [2.076, 4.81, 6.322], [7.511, 3.44, 8.536], [5.005, 9.698, 6.373], [3.996, 3.752, 9.06], [0.7, 0.365, 10.621], [5.272, 3.39, 5.655], [5.911, 0.917, 3.098], [8.125, 10.498, 8.569], [2.762, 0.764, 4.649], [4.934, 6.679, 4.231], [1.268, 6.109, 9.214]], "N": [[8.95, 4.251, 4.757], [4.483, 2.088, 4.167], [9.058, 3.011, 7.219], [7.682, 4.075, 10.509], [7.215, 9.567, 6.802], [7.614, 1.521, 9.47]], "O": [[1.801, 2.404, 3.797], [3.502, 0.147, 2.713], [2.639, 10.01, 0.212], [7.39, 5.027, 2.419], [5.732, 10.039, 4.527], [5.607, 0.259, 1.245], [0.475, 9.498, 1.572], [10.499, 2.37, 9.822], [1.623, 4.436, 2.282], [6.797, 2.158, 5.22], [1.203, 0.893, 6.206], [9.786, 0.907, 1.232], [0.566, 3.448, 5.797], [3.994, 0.809, 6.598], [10.54, 5.362, 10.487], [9.405, 7.435, 8.602], [0.334, 8.948, 6.426], [9.627, 7.642, 0.61], [9.919, 2.025, 3.701], [9.835, 0.517, 7.582], [8.559, 6.959, 5.812], [6.106, 5.079, 4.906], [9.285, 8.79, 3.393], [1.848, 1.814, 0.864], [9.63, 6.217, 2.722], [4.679, 8.254, 0.127], [3.211, 6.771, 9.484], [4.817, 4.921, 10.474], [1.212, 10.343, 3.808], [2.482, 2.89, 7.635], [4.38, 2.815, 1.412], [3.873, 4.981, 7.471], [5.434, 7.654, 6.148], [5.865, 6.919, 8.585], [0.527, 4.676, 7.921], [6.953, 2.416, 1.974], [7.96, 5.356, 7.746], [7.334, 8.848, 9.388], [3.135, 9.323, 5.266], [7.819, 0.212, 3.375], [9.434, 0.057, 5.214], [1.881, 6.765, 7.334], [1.532, 0.7, 8.773], [2.258, 4.408, 9.969], [9.742, 9.883, 9.772], [9.764, 3.683, 1.662], [3.291, 6.655, 5.458], [3.809, 9.0, 8.158], [6.952, 6.65, 0.588], [0.629, 5.867, 5.277], [4.036, 1.698, 9.42], [1.184, 7.746, 3.409], [5.669, 3.259, 7.737], [4.584, 5.246, 2.526], [2.218, 7.483, 0.985], [4.021, 7.757, 2.77], [6.753, 7.579, 3.871], [1.019, 8.2, 9.534], [3.472, 4.267, 4.943]], "Si": [[10.054, 8.291, 9.82], [10.623, 10.483, 6.325]]}}, "structure_relaxed_by_dft": {"cubic_cell_side_angstrom": 10.648, "positions_angstrom": {"Al": [[6.221, 7.75, 10.147], [3.012, 1.17, 7.99], [10.356, 7.843, 2.311], [2.973, 8.56, 9.826]], "Hf": [[10.004, 0.05, 3.047], [3.913, 6.571, 0.988], [3.898, 0.942, 0.695], [0.374, 2.367, 7.77], [1.59, 7.805, 5.381], [8.687, 2.237, 5.315], [2.405, 9.074, 2.401], [9.595, 5.038, 6.554], [6.059, 4.158, 1.264], [8.732, 5.648, 0.876], [7.549, 7.43, 7.589], [3.333, 3.478, 3.056], [4.043, 6.99, 7.543], [0.132, 3.803, 3.675], [8.054, 5.947, 4.027], [7.683, 9.293, 4.661], [8.39, 2.216, 0.607], [0.826, 3.611, 0.54], [2.071, 4.808, 6.316], [7.498, 3.442, 8.525], [5.014, 9.695, 6.359], [3.985, 3.729, 9.047], [0.71, 0.355, 10.614], [5.24, 3.4, 5.662], [5.898, 0.921, 3.09], [8.119, 10.49, 8.56], [2.762, 0.782, 4.634], [4.938, 6.69, 4.231], [1.252, 6.105, 9.212]], "N": [[8.948, 4.243, 4.752], [4.478, 2.098, 4.152], [9.053, 3.014, 7.208], [7.687, 4.057, 10.508], [7.208, 9.575, 6.781], [7.597, 1.521, 9.459]], "O": [[1.8, 2.41, 3.791], [3.522, 0.157, 2.703], [2.64, 9.991, 0.229], [7.392, 5.023, 2.42], [5.728, 10.032, 4.518], [5.627, 0.254, 1.226], [0.475, 9.483, 1.569], [10.494, 2.367, 9.818], [1.621, 4.436, 2.278], [6.773, 2.188, 5.216], [1.214, 0.893, 6.199], [9.796, 0.916, 1.233], [0.566, 3.447, 5.801], [3.99, 0.814, 6.576], [10.517, 5.344, 10.472], [9.413, 7.419, 8.587], [0.348, 8.939, 6.437], [9.618, 7.634, 0.608], [9.914, 2.013, 3.704], [9.818, 0.526, 7.571], [8.557, 6.935, 5.818], [6.089, 5.078, 4.906], [9.27, 8.782, 3.377], [1.858, 1.81, 0.864], [9.636, 6.216, 2.722], [4.664, 8.242, 0.123], [3.194, 6.766, 9.483], [4.806, 4.903, 10.459], [1.225, 10.361, 3.779], [2.483, 2.88, 7.632], [4.378, 2.801, 1.404], [3.863, 4.974, 7.465], [5.43, 7.652, 6.156], [5.84, 6.915, 8.586], [0.531, 4.67, 7.914], [6.945, 2.421, 1.979], [7.937, 5.356, 7.752], [7.337, 8.814, 9.361], [3.133, 9.303, 5.227], [7.82, 0.243, 3.385], [9.442, 0.041, 5.205], [1.867, 6.765, 7.335], [1.525, 0.684, 8.765], [2.252, 4.411, 9.961], [9.728, 9.884, 9.769], [9.761, 3.673, 1.667], [3.294, 6.644, 5.472], [3.784, 9.0, 8.153], [6.946, 6.619, 0.575], [0.626, 5.86, 5.274], [4.025, 1.675, 9.398], [1.177, 7.76, 3.421], [5.653, 3.256, 7.744], [4.584, 5.242, 2.534], [2.195, 7.461, 0.997], [4.015, 7.748, 2.763], [6.747, 7.578, 3.875], [1.023, 8.208, 9.536], [3.458, 4.263, 4.935]], "Si": [[10.043, 8.292, 9.81], [10.625, 10.473, 6.328]]}}, "run_times": ["melt and quench on the learned potential PET-MAD-S 1.6 (with VASP's single points, to correct its pressure), 6 runs (100 atoms): 7,026 to 7,503 s each on 4 vCPUs (AMD EPYC).", "r²SCAN+rVV10 relaxation in VASP, 6 runs (100 atoms): 392 to 1,104 s each on 16 vCPUs (AMD EPYC).", "r²SCAN response to a field in VASP, 4 runs (100 atoms): 985 to 2,535 s each on 16 vCPUs (AMD EPYC, Intel Xeon).", "r²SCAN+rVV10 force constants in VASP, 4 runs (100 atoms): 583 to 669 s each on 16 vCPUs (AMD EPYC).", "r²SCAN+rVV10 elastic constants in VASP, 6 runs (100 atoms): 869 to 2,304 s each on 16 vCPUs (AMD EPYC, Intel Xeon).", "HSE06 levels in VASP, 4 runs (100 atoms): 187 to 338 s each on 16 vCPUs (AMD EPYC, Intel Xeon).", "r²SCAN optical spectrum in VASP, 4 runs (100 atoms): 596 to 770 s each on 16 vCPUs (AMD EPYC, Intel Xeon)."]}